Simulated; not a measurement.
{"formula": "CaMgAg4In2", "space_group": "R-3m", "property": "Bader charges", "method": {"name": "r²SCAN, with Bader's analysis of the density", "program": "our DFT code", "known_error": "In our tests on over 100 crystals, our DFT code's and VASP's mean charges of an element differed by 0.01 e in the median, and by about 0.3 e at most, in perchlorates, where our DFT code's match a calculation with all the electrons."}, "notes": ["A Bader charge is not an oxidation state: in a salt it's usually smaller, and in an alloy it also counts how the atoms share the space.", "Our own script averages the atoms' charges, and gives any maximum of the density on a bond between two like atoms of a non-metal or metalloid to those atoms.", "Electrons between the atoms, as in an electride, count as an atom's unless the density has a maximum there."], "values": {"mean_charges_e": {"Ca": 1.37, "Mg": 1.59, "Ag": -0.73, "In": -0.02}, "mean_basin_volumes_Å3": {"Ca": 13.3, "Mg": 6.4, "Ag": 24.1, "In": 22.9}}, "structure": {"cell": {"a": 4.814, "c": 24.22}, "sites": [["Ca", "3a", 0, 0, 0], ["Mg", "3b", 0, 0, 0.5], ["Ag", "6c", 0, 0, 0.1302], ["Ag", "6c", 0, 0, 0.3862], ["In", "6c", 0, 0, 0.2513]], "relaxed_in": "r²SCAN", "starting_structure": "a calculated one from the Alexandria database"}, "ground_state": {"method": "r²SCAN", "program": "our DFT code", "energy_above_hull_meV_per_atom": 62, "magnetic_order": "none"}, "run_times": {"this_property": ["Our DFT code, r²SCAN single point with Bader charges (8 atoms, 500 k-points): 18 s on 4 vCPUs (AMD EPYC)."]}}